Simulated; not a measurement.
{"formula": "Si", "space_group": "Pbam", "property": "electric field gradients and quadrupole couplings", "method": {"name": "r²SCAN", "program": "dft", "known_error": "In our tests on 74 crystals, 83 quadrupole couplings of various elements lay typically 10% from the measured ones, and within 25% four times in five, though small ones can be far off."}, "notes": ["The gradients are for atoms at rest. Vzz is the tensor's principal value of largest size. A site's number counts its element's sites in the structure's order.", "The remaining notes are on the crystal's structure and ground state.", "The gap in r²SCAN is typically 20 to 30% too narrow, by our tests."], "caution": "Some of these results are doubtful; see the notes after them.", "values": {"sites": {"Si1": {"Vzz_1e21_V_per_m2": 1.13, "asymmetry": 0.12, "Vzz_axis": "at 66° to its shortest bond (to Si)"}, "Si2": {"Vzz_1e21_V_per_m2": 1.38, "asymmetry": 0.01, "Vzz_axis": "at 77° to its shortest bond (to Si)"}, "Si3": {"Vzz_1e21_V_per_m2": -0.45, "asymmetry": 0.87, "Vzz_axis": "towards a neighbouring Si"}, "Si4": {"Vzz_1e21_V_per_m2": -0.76, "asymmetry": 0.83, "Vzz_axis": "at 14° to its shortest bond (to Si)"}}}, "structure": {"cell": {"a": 7.296, "b": 11.94, "c": 3.843}, "sites": [["Si", "4g", 0.0271, 0.1755, 0], ["Si", "4g", 0.1946, 0.3444, 0], ["Si", "4h", 0.1059, 0.0732, 0.5], ["Si", "4h", 0.1409, 0.4552, 0.5]], "relaxed_in": "r²SCAN", "starting_structure": "a calculated one from the Open Quantum Materials Database"}, "ground_state": {"method": "r²SCAN", "program": "dft", "energy_above_hull_meV_per_atom": 75, "magnetic_order": "none"}, "notes_on_the_results": {"notes": ["By Löwdin's projections, Si1's p orbital along the axis of Vzz holds 0.93 electrons, and the two across it 0.93 each on average; Si2's p orbital along the axis of Vzz holds 0.91 electrons, and the two across it 0.93 each on average; Si4's p orbital along the axis of Vzz holds 0.93 electrons, and the two across it 0.93 each on average. These counts move charge from anions to cations, so they compare only between sites with like neighbours, and to about 0.03 electron. In our tests an imbalance of under 0.2 electron followed the gradient poorly.", "Where the asymmetry is near 1, Vzz's sign and axis say little.", "The remaining notes are on the crystal's structure and ground state.", "The crystal lies 75 meV per atom above another structure of this formula, a measured one (COD 4104917) in space group Fd-3m."]}, "run_times": {"this_property": ["r²SCAN single point with electric field gradients (16 atoms, 120 k-points): 14 s on 4 vCPUs (Intel Xeon).", "r²SCAN single point (16 atoms, 120 k-points): 22 s on 4 vCPUs (Intel Xeon).", "Together these used 2.4 vCPU-minutes."]}}